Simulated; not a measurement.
{"formula": "Sr2ZnSi2", "space_group": "C2/m", "property": "Bader charges", "method": {"name": "r²SCAN, with Bader's analysis of the density", "program": "our DFT code", "known_error": "In our tests on over 100 crystals, our DFT code's and VASP's mean charges of an element differed by 0.01 e in the median, and by about 0.3 e at most, in perchlorates, where our DFT code's match a calculation with all the electrons."}, "notes": ["Sites are numbered by element in the order of the structure's list, and are given only where an element's atoms differ by 0.05 e or more.", "A Bader charge is not an oxidation state: in a salt it's usually smaller, and in an alloy it also counts how the atoms share the space.", "Our own script averages the atoms' charges, and gives any maximum of the density on a bond between two like atoms of a non-metal or metalloid to those atoms.", "Electrons between the atoms, as in an electride, count as an atom's unless the density has a maximum there."], "caution": "The crystal's structure or ground state is in some doubt; see the notes after the results.", "structure": {"cell": {"a": 11.661, "b": 4.39, "c": 10.982, "beta": 115.15}, "sites": [["Sr", "4i", 0.108, 0, 0.4052], ["Sr", "4i", 0.2837, 0, 0.8483], ["Zn", "4i", 0.447, 0, 0.1859], ["Si", "4i", 0.0349, 0, 0.9131], ["Si", "4i", 0.402, 0, 0.3928]], "relaxed_in": "r²SCAN", "starting_structure": "a calculated one from the Alexandria database"}, "values": {"mean_charges_e": {"Sr": 1.34, "Zn": -0.36, "Si": -1.16}, "charges_of_unlike_sites_e": {"Sr1": 1.3, "Sr2": 1.38, "Si1": -0.97, "Si2": -1.34}, "mean_basin_volumes_Å3": {"Sr": 20.6, "Zn": 22.6, "Si": 31.7}}, "ground_state": {"method": "r²SCAN", "program": "our DFT code", "energy_above_hull_meV_per_atom": 70, "magnetic_order": "ferromagnetic"}, "notes_on_the_results": {"notes": ["The remaining notes are on the crystal's structure and ground state.", "DFT often gives a metal weak moments that the real one lacks, so this one's may not be real."]}, "run_times": {"this_property": ["Our DFT code, r²SCAN single point with Bader charges (10 atoms, 400 k-points, spin-polarised): 46 s on 16 vCPUs (AMD EPYC)."]}}